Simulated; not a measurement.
{"formula": "YMgGe", "space_group": "Pnma", "property": "orbital make-up of the electronic states", "method": {"name": "r²SCAN, with Löwdin's projections of the states", "program": "our DFT code", "known_error": "In our tests on 61 crystals, our DFT code and VASP agreed within 0.05 eV on a centre and 1 point on a share nine times in ten, but another choice of orbitals often changes a share by 10 to 60% of itself, and typically moves a centre by 0.1 eV, or by 0.3 for an early metal's d and 0.7 for a metal's p."}, "notes": ["Our DFT code projects the states on free atoms' orbitals, made orthogonal by Löwdin's method, and our own script averages over energy, so counts and shares are approximate.", "A shell's centre is the mean energy of the middle 80% of its filled states, over all its element's atoms, and its marks are the means around their 10% and 90% points. Its count includes its share of the bonds, so a formally empty shell has one too.", "Energies are from the Fermi level, and states are counted down to −17 eV. A shell may have gaps between its marks, so its centre is a mean and needn't be a level. Weight in a distant band can pull a mark far out, and the centre too.", "Densities of states are of both spins, and are converged to about 5%, except beside narrow peaks and in dips. Those at the Fermi level are averaged over about 0.1 eV, so beside a steep edge they take in its tail.", "The rest of the states lies in shells that aren't named, such as most elements' outer s, or in no orbital, as between the atoms. Most metals' empty p shells aren't projected on, so their neighbours' counts and shares take in part of that weight.", "The d shell of Y is wide enough to take in part of the neighbours' states, so its weight in the filled states and at the Fermi level can be too high."], "caution": "The crystal's structure or ground state is in some doubt; see the notes after the results.", "structure": {"cell": {"a": 7.224, "b": 4.231, "c": 8.651}, "sites": [["Y", "4c", 0.0295, 0.25, 0.1724], ["Mg", "4c", 0.1429, 0.25, 0.5594], ["Ge", "4c", 0.2639, 0.25, 0.8737]], "relaxed_in": "r²SCAN", "starting_structure": "a calculated one from the Alexandria database"}, "values": {"filled_shells": {"Y 4d": {"electrons_per_atom": 2.3, "centre_eV": -2.05, "lower_mark_eV": -6.5, "upper_mark_eV": -0.2}, "Ge 4s": {"electrons_per_atom": 1.5, "centre_eV": -8.92, "lower_mark_eV": -9.6, "upper_mark_eV": -6.4}, "Ge 4p": {"electrons_per_atom": 3.7, "centre_eV": -2.64, "lower_mark_eV": -4.5, "upper_mark_eV": -1.4}}, "states_at_the_fermi_level_per_eV_per_atom": 0.45, "mean_states_per_eV_per_atom_in_ranges_from_the_fermi_level": {"−1.5 to 0 eV": 0.33, "−0.3 to 0 eV": 0.53, "0 to 0.3 eV": 0.39, "0 to 1.5 eV": 0.52}, "shares_at_the_fermi_level_percent": {"Y 4d": 72, "Ge 4p": 9, "Ge 4s": 1, "the rest": 19}, "states_at_the_fermi_level_per_eV_per_atom_of_its_element": {"Y 4d": 0.97, "Ge 4s": 0.012, "Ge 4p": 0.12}}, "ground_state": {"method": "r²SCAN", "program": "our DFT code", "energy_above_hull_meV_per_atom": 50, "magnetic_order": "ferromagnetic"}, "notes_on_the_results": {"notes": ["Within 1.5 eV of the Fermi level the density of states, per eV and atom and averaged over about 0.1 eV, is highest (0.71) at +1.35 eV. Within 1.5 eV of the Fermi level it is lowest (0.22) at −0.65 eV.", "The remaining notes are on the crystal's structure and ground state.", "The crystal lies 50 meV per atom above another structure of this formula, one built by analogy with a form of TbMgSn, in space group I4/mmm.", "DFT often gives a metal weak moments that the real one lacks, so this one's may not be real."]}, "run_times": {"this_property": ["Our DFT code, r²SCAN single point with density of states (12 atoms, 180 k-points, 1,152-point k-mesh for the density of states, spin-polarised): 79 s on 16 vCPUs (AMD EPYC)."]}}